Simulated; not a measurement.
{"formula": "BaTa5O8", "space_group": "P4/m", "property": "optical response and colour of a metal", "method": {"name": "r²SCAN", "program": "dft", "known_error": "In our tests on 21 metals, its reflectance near 633 nm missed the measured one by 4 percentage points in the median, but by 19 to 28 in copper, TiN and AuAl₂, and in an earlier test by 38 in VN."}, "notes": ["The spectrum is that of independent particles, without local fields or spin–orbit coupling. The free electrons' damping isn't calculated, but taken as 0.1 eV. The transitions between bands are smeared by 0.1 eV, and their lifetimes, which would smooth peaks and dips, are left out.", "A reflectance is a flat surface's at normal incidence, and the colour is that of its mirror reflection in daylight. They and ε are means over polarisations. The film is free-standing and has that mean ε, and the sunlight is AM1.5G. The sphere is far smaller than the wavelength, and a value for a range is a mean over photon energy.", "The lowest plasmon is taken as the first energy at which ε₁ rises through zero with an ε₂ under 2, or under 5 if that zero is sharp. The strongest peak of energy loss can lie far higher."], "structure": {"cell": {"a": 6.615, "c": 4.105}, "sites": [["Ba", "1a", 0, 0, 0], ["Ta", "1c", 0.5, 0.5, 0], ["Ta", "4k", 0.2149, 0.4, 0.5], ["O", "4j", 0.2026, 0.3848, 0], ["O", "4k", 0.0966, 0.6962, 0.5]], "relaxed_in": "r²SCAN", "starting_structure": "a guess, made by putting other elements into another crystal's structure, and relaxing or resizing it with learned potentials"}, "values": {"unscreened_plasma_energy_of_free_electrons_eV": 2.42, "least_unscreened_plasma_energy_over_polarisations_eV": 2.11, "polarisation_of_plasmon_and_onset": "along c", "lowest_plasmon_eV": 0.82, "interband_onset_eV": 0.82, "width_of_clear_window_above_plasmon_eV": 0.01, "reflectance_percent": {"450 nm": 35, "550 nm": 36, "633 nm": 32, "650 nm": 31}, "permittivity_at_633_nm": {"ε1": 11, "ε2": 6.8}, "interband_ε2": {"0.5 eV": 5.7, "0.75 eV": 2.8, "1 eV": 2.8, "1.25 eV": 3.1, "1.5 eV": 3.3, "2 eV": 7.6, "3 eV": 6.2, "5 eV": 3.7}, "colour_CIELAB": {"L*": 65, "a*": -4, "b*": 0, "C*": 4}, "sunlight_absorbed_by_an_opaque_piece_percent": 69, "daylight_through_a_10_nm_film_percent": 42, "width_of_hyperbolic_range_eV": 0.0, "absorption_of_a_small_sphere_in_water_um2_per_um3": {"400 to 700 nm": 13, "700 to 1350 nm": 4.6}, "mean_interband_ε2_from_800_to_2500_nm": 3.2}, "ground_state": {"method": "r²SCAN", "program": "dft", "energy_above_hull_meV_per_atom": 5, "magnetic_order": "none"}, "notes_on_the_results": {"notes": ["The free electrons' plasma energy is 2.42 eV (2.1 across c and 2.9 along c). The plasmon is given for light polarised along c, where the crystal conducts best. With the transitions between bands, the lowest plasmon lies at 0.82 eV, where that polarisation's ε₁ rises through zero and ε₂, with the free electrons' part, is 2.5. With such a loss a zero counts only if its width is under a fifth of its energy, and this one's width is 0.16 eV, which depends on the assumed damping. By axis, the lowest plasmons are: none under 8 eV (a zero at 0.81 eV is too damped) across c and 0.82 eV along c.", "Up to 8 eV, the mean ε₂ of the transitions between bands has local peaks of 10 at 2.3 eV and 7.5 at 6.2 eV. For light polarised along c, the ε₂ of the transitions between bands first reaches 1 at 0.82 eV. It stays under 1 from the plasmon up to 0.82 eV, which is a clear window of 0.01 eV, less than the transitions are smeared by.", "At 633 nm, by axis, ε is 7.7 + 4.5i across c and 19 + 12i along c. Depending on the polarisation, it reflects 26% across c and 44% along c, a contrast of 17 points by the unrounded values.", "Between 0.5 and 5 eV, a small sphere of it in water absorbs with its most prominent peak at 3.32 eV, where its cross-section for each volume is 35 μm² per μm³ and ε is −0.79 + 3.0i for the polarisation that absorbs most. The sphere's plasmon needs ε₁ near −3.5 and a small ε₂.", "From 2.34 eV to 3.40 eV, ε₁ is negative for one polarisation and positive for another. But to count as hyperbolic it has to be larger in size than ε₂ in both, and no such range is 0.05 eV wide. Within that stretch it comes nearest at 2.92 eV, where ε is 7.8 + 6.7i across c and −2.1 + 6.2i along c."]}, "run_times": {"this_property": ["r²SCAN single point with independent-particle optics (14 atoms, 350 k-points, 87 empty bands): 75 min on 4 vCPUs (AMD EPYC)."]}}